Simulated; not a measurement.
{"material": "Ge/Si₀.₂₅Ge₀.₇₅ on Si₀.₂₅Ge₀.₇₅(001)", "family": "junctions of silicon, germanium and tin", "design": {"substrate": "Si0.25Ge0.75", "face": "001", "first": "Ge", "second": "Si0.25Ge0.75"}, "junction": "Ge/Si₀.₂₅Ge₀.₇₅ on Si₀.₂₅Ge₀.₇₅(001)", "substrate": "Si0.25Ge0.75", "face": "001", "method": "VASP. Each layer is strained to the substrate's lattice and relaxed in r²SCAN+rVV10. Its band edges are HSE06's, plus the shift that spin–orbit coupling gives the valence edge in r²SCAN. A superlattice of the two, relaxed in r²SCAN, lines them up. An alloy's conduction edge is the centre of its lowest unfolded valley. Its valence edge comes from the centre of its cell's three top levels, split again by the standard three-band formula, with its parents' calculated splitting under this strain and the cell's own strength of spin–orbit coupling.", "check_against_measurements": {"summary": "Against 19 measured junctions on (001), the barrier for holes missed by 0.10 eV on average, which passed narrowly. Most were measured by only one laboratory each, 17 have pure silicon as one side, and only three differ in tin, by up to 10%. The four barriers for electrons all join silicon to alloys with at most 35% germanium, so those in germanium-rich or tin alloys are unchecked, as are junctions of germanium with its tin alloys, the (110) face and the gaps.", "properties": {"barrier for holes": {"bar": "met", "least_change_taken_as_resolved": "0.2 eV"}, "barrier for electrons": {"bar": "missed, with only four measured junctions against the six needed, though those were 0.05 eV off on average", "least_change_taken_as_resolved": "0.2 eV"}}}, "limits": "The atoms are at rest and the interfaces abrupt. Each layer is taken as coherent and uniform, whether or not it could be grown so. This method's gaps are mostly too small, by up to about 0.3 eV in cubic III–V compounds, 0.5 in cubic II–VI ones and 0.9 in ZnO, so it can close a narrow gap that is really open. Against the centre of the top levels in cells of 256 atoms, in r²SCAN without spin–orbit coupling, an alloy's valence edge was mostly within 0.04 eV, but up to 0.12 too low in alloys of very unlike anions, whose highest, partly localised level lay up to 0.18 above it. The small cell also mixes the valleys, so the conduction edge can lie 0.3 eV above the cell's lowest level, and is then uncertain by about 0.1.", "definition": "A barrier is the step in energy that a carrier meets in passing from the first layer into the second, as the mean of the superlattice's two interfaces. For electrons it is the second layer's conduction edge less the first's, and for holes the first layer's valence edge less the second's.", "barriers_eV": {"HSE06": {"electrons": -0.033, "holes": 0.236}, "HSE06 with spin–orbit coupling": {"electrons": -0.033, "holes": 0.254}}, "alignment_as_calculated": "of type II, with electrons in the second layer and holes in the first, whose edges lie 0.67 eV apart, though its smaller barrier is near enough to zero for the method's error to change the type", "first_layer": {"material": "Ge", "cell": "four atoms", "unstrained_a_by_Vegards_law_A": 5.65, "mean_strain_in_plane_percent": -0.96, "strain_along_growth_axis_percent": 0.76, "mean_tensile_stress_in_plane_GPa": -1.5, "mean_bond_lengths_A": {"Ge–Ge": 2.437}, "band_gap_eV": {"HSE06": 0.8, "HSE06 with spin–orbit coupling": 0.704}, "HSE06_valleys_above_conduction_edge_eV": {"L": [0.0, 0.0, 0.0, 0.0], "Δ": [0.13, 0.13, 0.3], "Γ": [0.17], "X": [0.34, 0.34, 0.48]}, "r2SCAN_splitting_of_top_two_valence_bands_eV": 0.078, "structure_before_relaxing": {"cell_A": [[3.957, 0.0, 0.0], [0.0, 3.957, 0.0], [0.0, 0.0, 5.701]], "symbols": ["Ge", "Ge", "Ge", "Ge"], "positions_A": [[0.0, 0.0, 0.713], [1.978, 0.0, 2.138], [1.978, 1.978, 3.563], [0.0, 1.978, 4.989]]}, "structure_after_relaxing": {"cell_A": [[3.957, 0.0, 0.0], [0.0, 3.957, 0.0], [0.0, 0.0, 5.693]], "symbols": ["Ge", "Ge", "Ge", "Ge"], "positions_A": [[0.0, -0.0, 0.712], [1.978, 0.0, 2.135], [1.978, 1.978, 3.558], [-0.0, 1.978, 4.981]]}}, "second_layer": {"material": "Si0.25Ge0.75", "cell": "one special quasirandom structure of 32 atoms", "unstrained_a_by_Vegards_law_A": 5.596, "mean_strain_in_plane_percent": 0.0, "strain_along_growth_axis_percent": -0.19, "mean_tensile_stress_in_plane_GPa": 0.2, "mean_bond_lengths_A": {"Ge–Ge": 2.441, "Si–Ge": 2.403, "Si–Si": 2.367}, "band_gap_eV": {"HSE06": 1.003, "HSE06 with spin–orbit coupling": 0.925}, "HSE06_valleys_above_conduction_edge_eV": {"Δ": [0.05, 0.04, 0.0], "X": [0.18, 0.15, 0.09], "L": [0.11, 0.12, 0.1, 0.13], "Γ": [0.69]}, "splitting_of_top_two_valence_bands_from_its_parents_under_this_strain_eV": 0.0, "small_cells_own_highest_level_above_the_valence_edge_eV": 0.003, "structure_before_relaxing": {"cell_A": [[7.914, 0.0, 0.0], [0.0, 7.914, 0.0], [0.0, 0.0, 11.192]], "symbols": ["Ge", "Ge", "Ge", "Ge", "Si", "Ge", "Ge", "Ge", "Ge", "Ge", "Ge", "Ge", "Si", "Si", "Ge", "Ge", "Ge", "Ge", "Ge", "Si", "Ge", "Ge", "Ge", "Ge", "Ge", "Ge", "Si", "Ge", "Si", "Ge", "Si", "Si"], "positions_A": [[0.0, 0.0, 0.7], [1.978, 0.0, 2.098], [1.978, 1.978, 3.498], [0.0, 1.978, 4.896], [0.0, 0.0, 6.296], [1.978, 0.0, 7.694], [1.978, 1.978, 9.094], [0.0, 1.978, 10.492], [0.0, 3.957, 0.7], [1.978, 3.957, 2.098], [1.978, 5.935, 3.498], [0.0, 5.935, 4.896], [0.0, 3.957, 6.296], [1.978, 3.957, 7.694], [1.978, 5.935, 9.094], [0.0, 5.935, 10.492], [3.957, 0.0, 0.7], [5.935, 0.0, 2.098], [5.935, 1.978, 3.498], [3.957, 1.978, 4.896], [3.957, 0.0, 6.296], [5.935, 0.0, 7.694], [5.935, 1.978, 9.094], [3.957, 1.978, 10.492], [3.957, 3.957, 0.7], [5.935, 3.957, 2.098], [5.935, 5.935, 3.498], [3.957, 5.935, 4.896], [3.957, 3.957, 6.296], [5.935, 3.957, 7.694], [5.935, 5.935, 9.094], [3.957, 5.935, 10.492]]}, "structure_after_relaxing": {"cell_A": [[7.914, 0.0, 0.0], [0.0, 7.914, 0.0], [0.0, 0.0, 11.171]], "symbols": ["Ge", "Ge", "Ge", "Ge", "Si", "Ge", "Ge", "Ge", "Ge", "Ge", "Ge", "Ge", "Si", "Si", "Ge", "Ge", "Ge", "Ge", "Ge", "Si", "Ge", "Ge", "Ge", "Ge", "Ge", "Ge", "Si", "Ge", "Si", "Ge", "Si", "Si"], "positions_A": [[-0.004, -0.005, 0.7], [1.989, -0.004, 2.1], [2.006, 1.983, 3.525], [-0.0, 1.983, 4.945], [-0.008, -0.012, 6.29], [1.959, -0.006, 7.651], [1.974, 2.008, 9.035], [-0.0, 1.987, 10.468], [-0.008, 3.963, 0.706], [1.984, 3.962, 2.094], [1.974, 5.932, 3.51], [-0.024, 5.93, 4.917], [0.017, 3.968, 6.311], [1.984, 3.962, 7.631], [2.005, 5.904, 9.051], [-0.023, 5.928, 10.438], [3.963, -0.035, 0.668], [5.927, -0.027, 2.13], [5.909, 1.987, 3.533], [3.957, 2.009, 4.921], [3.965, 0.02, 6.262], [5.955, -0.028, 7.68], [5.94, 1.983, 9.057], [3.958, 1.982, 10.46], [3.967, 3.992, 0.674], [5.931, 3.985, 2.125], [5.938, 5.928, 3.517], [3.979, 5.905, 4.894], [3.938, 3.94, 6.284], [5.928, 3.983, 7.657], [5.91, 5.93, 9.072], [3.979, 5.932, 10.431]]}}, "superlattice_before_relaxing": {"cell_A": [[7.914, 0.0, 0.0], [0.0, 7.914, 0.0], [0.0, 0.0, 33.835]], "symbols": ["Ge", "Ge", "Ge", "Ge", "Ge", "Ge", "Ge", "Ge", "Ge", "Ge", "Ge", "Ge", "Ge", "Ge", "Ge", "Ge", "Ge", "Ge", "Ge", "Ge", "Ge", "Ge", "Ge", "Ge", "Ge", "Ge", "Ge", "Ge", "Ge", "Ge", "Ge", "Ge", "Ge", "Ge", "Ge", "Ge", "Ge", "Ge", "Ge", "Ge", "Ge", "Ge", "Ge", "Ge", "Ge", "Ge", "Ge", "Ge", "Ge", "Ge", "Ge", "Ge", "Si", "Ge", "Ge", "Ge", "Ge", "Ge", "Ge", "Ge", "Si", "Si", "Ge", "Ge", "Ge", "Ge", "Ge", "Si", "Ge", "Ge", "Ge", "Ge", "Ge", "Ge", "Si", "Ge", "Si", "Ge", "Si", "Si", "Ge", "Ge", "Ge", "Ge", "Ge", "Ge", "Ge", "Ge", "Ge", "Ge", "Ge", "Si", "Ge", "Ge", "Si", "Ge"], "positions_A": [[0.0, 0.0, 0.712], [1.978, 0.0, 2.135], [1.978, 1.978, 3.558], [0.0, 1.978, 4.981], [0.0, 0.0, 6.404], [1.978, 0.0, 7.828], [1.978, 1.978, 9.251], [0.0, 1.978, 10.674], [0.0, 0.0, 12.097], [1.978, 0.0, 13.52], [1.978, 1.978, 14.944], [0.0, 1.978, 16.367], [0.0, 3.957, 0.712], [1.978, 3.957, 2.135], [1.978, 5.935, 3.558], [0.0, 5.935, 4.981], [0.0, 3.957, 6.404], [1.978, 3.957, 7.828], [1.978, 5.935, 9.251], [0.0, 5.935, 10.674], [0.0, 3.957, 12.097], [1.978, 3.957, 13.52], [1.978, 5.935, 14.944], [0.0, 5.935, 16.367], [3.957, 0.0, 0.712], [5.935, 0.0, 2.135], [5.935, 1.978, 3.558], [3.957, 1.978, 4.981], [3.957, 0.0, 6.404], [5.935, 0.0, 7.828], [5.935, 1.978, 9.251], [3.957, 1.978, 10.674], [3.957, 0.0, 12.097], [5.935, 0.0, 13.52], [5.935, 1.978, 14.944], [3.957, 1.978, 16.367], [3.957, 3.957, 0.712], [5.935, 3.957, 2.135], [5.935, 5.935, 3.558], [3.957, 5.935, 4.981], [3.957, 3.957, 6.404], [5.935, 3.957, 7.828], [5.935, 5.935, 9.251], [3.957, 5.935, 10.674], [3.957, 3.957, 12.097], [5.935, 3.957, 13.52], [5.935, 5.935, 14.944], [3.957, 5.935, 16.367], [7.91, 7.909, 17.779], [1.989, 7.91, 19.178], [2.006, 1.983, 20.604], [7.913, 1.983, 22.023], [7.906, 7.902, 23.368], [1.959, 7.908, 24.73], [1.974, 2.008, 26.114], [7.914, 1.987, 27.547], [7.906, 3.963, 17.784], [1.984, 3.962, 19.173], [1.974, 5.932, 20.589], [7.89, 5.93, 21.996], [0.017, 3.968, 23.389], [1.984, 3.962, 24.71], [2.005, 5.904, 26.129], [7.891, 5.928, 27.516], [3.963, 7.879, 17.747], [5.927, 7.887, 19.209], [5.909, 1.987, 20.611], [3.957, 2.009, 22.0], [3.965, 0.02, 23.34], [5.955, 7.886, 24.759], [5.94, 1.983, 26.136], [3.958, 1.982, 27.538], [3.967, 3.992, 17.752], [5.931, 3.985, 19.204], [5.938, 5.928, 20.595], [3.979, 5.905, 21.973], [3.938, 3.94, 23.363], [5.928, 3.983, 24.736], [5.91, 5.93, 26.15], [3.979, 5.932, 27.509], [7.91, 7.909, 28.95], [1.989, 7.91, 30.35], [2.006, 1.983, 31.775], [7.913, 1.983, 33.194], [7.906, 3.963, 28.955], [1.984, 3.962, 30.344], [1.974, 5.932, 31.76], [7.89, 5.93, 33.167], [3.963, 7.879, 28.918], [5.927, 7.887, 30.38], [5.909, 1.987, 31.782], [3.957, 2.009, 33.171], [3.967, 3.992, 28.924], [5.931, 3.985, 30.375], [5.938, 5.928, 31.766], [3.979, 5.905, 33.144]]}, "superlattice_after_relaxing": {"cell_A": [[7.914, 0.0, 0.0], [0.0, 7.914, 0.0], [0.0, 0.0, 33.835]], "symbols": ["Ge", "Ge", "Ge", "Ge", "Ge", "Ge", "Ge", "Ge", "Ge", "Ge", "Ge", "Ge", "Ge", "Ge", "Ge", "Ge", "Ge", "Ge", "Ge", "Ge", "Ge", "Ge", "Ge", "Ge", "Ge", "Ge", "Ge", "Ge", "Ge", "Ge", "Ge", "Ge", "Ge", "Ge", "Ge", "Ge", "Ge", "Ge", "Ge", "Ge", "Ge", "Ge", "Ge", "Ge", "Ge", "Ge", "Ge", "Ge", "Ge", "Ge", "Ge", "Ge", "Si", "Ge", "Ge", "Ge", "Ge", "Ge", "Ge", "Ge", "Si", "Si", "Ge", "Ge", "Ge", "Ge", "Ge", "Si", "Ge", "Ge", "Ge", "Ge", "Ge", "Ge", "Si", "Ge", "Si", "Ge", "Si", "Si", "Ge", "Ge", "Ge", "Ge", "Ge", "Ge", "Ge", "Ge", "Ge", "Ge", "Ge", "Si", "Ge", "Ge", "Si", "Ge"], "positions_A": [[-0.004, -0.002, 0.734], [1.985, -0.001, 2.141], [1.979, 1.977, 3.564], [0.002, 1.979, 4.988], [0.001, -0.001, 6.406], [1.978, -0.001, 7.829], [1.978, 1.978, 9.251], [0.001, 1.978, 10.673], [0.001, -0.0, 12.093], [1.978, 0.002, 13.516], [1.978, 1.977, 14.944], [-0.007, 1.976, 16.36], [-0.004, 3.958, 0.732], [1.983, 3.957, 2.143], [1.982, 5.936, 3.564], [-0.0, 5.934, 4.983], [0.001, 3.958, 6.407], [1.978, 3.957, 7.83], [1.979, 5.935, 9.251], [0.001, 5.935, 10.672], [0.001, 3.957, 12.094], [1.978, 3.955, 13.518], [1.974, 5.937, 14.935], [-0.001, 5.939, 16.363], [3.961, 0.021, 0.712], [5.929, 0.005, 2.15], [5.935, 1.977, 3.573], [3.955, 1.978, 4.989], [3.956, -0.0, 6.409], [5.936, -0.0, 7.829], [5.936, 1.978, 9.251], [3.957, 1.979, 10.673], [3.956, -0.0, 12.093], [5.936, 0.001, 13.512], [5.935, 1.977, 14.932], [3.964, 1.978, 16.361], [3.961, 3.933, 0.713], [5.931, 3.951, 2.151], [5.932, 5.936, 3.565], [3.957, 5.935, 4.989], [3.956, 3.957, 6.409], [5.936, 3.957, 7.829], [5.935, 5.935, 9.251], [3.956, 5.935, 10.673], [3.956, 3.957, 12.095], [5.936, 3.956, 13.514], [5.94, 5.937, 14.932], [3.958, 5.937, 16.351], [7.907, 7.917, 17.792], [1.983, 7.921, 19.196], [2.001, 1.985, 20.625], [7.912, 1.984, 22.039], [7.905, 7.9, 23.372], [1.959, 7.908, 24.729], [1.974, 2.01, 26.11], [7.914, 1.989, 27.544], [7.908, 3.954, 17.777], [1.977, 3.951, 19.184], [1.972, 5.931, 20.59], [7.89, 5.929, 22.0], [0.016, 3.971, 23.395], [1.985, 3.963, 24.709], [2.005, 5.903, 26.126], [7.891, 5.926, 27.511], [3.965, 7.91, 17.781], [5.932, 7.893, 19.229], [5.913, 1.99, 20.626], [3.958, 2.011, 22.007], [3.966, 0.019, 23.342], [5.955, 7.885, 24.76], [5.94, 1.984, 26.133], [3.957, 1.984, 27.532], [3.964, 3.962, 17.776], [5.938, 3.98, 19.209], [5.94, 5.925, 20.599], [3.979, 5.904, 21.973], [3.938, 3.941, 23.365], [5.927, 3.985, 24.736], [5.91, 5.93, 26.148], [3.979, 5.93, 27.501], [7.911, 7.908, 28.939], [1.991, 7.908, 30.335], [2.016, 1.979, 31.756], [7.915, 1.977, 33.148], [7.905, 3.965, 28.954], [1.99, 3.965, 30.337], [1.98, 5.937, 31.753], [7.885, 5.936, 33.14], [3.962, 7.877, 28.903], [5.925, 7.887, 30.359], [5.899, 1.977, 31.764], [3.957, 1.979, 33.162], [3.968, 3.994, 28.914], [5.926, 3.986, 30.37], [5.932, 5.938, 31.751], [3.984, 5.934, 33.142]]}, "run_times": ["r²SCAN+rVV10 relaxation of a strained layer in VASP, 2 runs (4 to 32 atoms): 183 to 1,491 s each on 16 vCPUs (AMD EPYC, Intel Xeon).", "r²SCAN and HSE06 levels of a strained layer in VASP, 2 runs (4 to 32 atoms): 183 to 3,359 s each on 16 vCPUs (AMD EPYC, Intel Xeon).", "r²SCAN levels of a strained layer, without and with spin–orbit coupling, in VASP, 2 runs (4 to 32 atoms): 90 to 682 s each on 16 vCPUs (AMD EPYC, Intel Xeon).", "r²SCAN relaxation of the superlattice in VASP (96 atoms): 838 s on 60 vCPUs (Intel Xeon)."]}